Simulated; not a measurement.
{"series": "Knocking atoms off fluorinated monoclinic HfO₂(001), with 7.6 bridging F per nm², then modified (O replaced by 2 F: 6 in the cell, or 5.7 per nm²), along the normal", "what_changes": "the kicked atoms", "about": "These values are gathered from the members' own records, and the series may have further members that aren't given here. A pair of members is compared in the methods that have both. The methods disagree on it if two put it in opposite orders, each by more than any stated margin, and it's otherwise too close to tell if one is within that margin. Signs are counted likewise. A percentage is null where the mean size is within the margin. Agreement between methods doesn't show that they're right.", "quantities": [{"quantity": "the least kick that takes it off, in eV", "methods_and_checks": ["Molecular dynamics in r²SCAN in VASP, on few k-points, with each threshold found to within 3%. Where surfaces are compared, each has one site, chosen for its few bonds to the host, and beside a foreign atom if any is. It needn't be the easiest site. A group's atoms all get the same velocity, and the threshold for a recoil of just one of them could be quite different. A sample was searched again in other functionals. Three thresholds in r²SCAN were checked against electron-beam damage. A threshold's largest part is the energy to free an atom, which was checked by 24 elements' cohesive energies, without zero-point or spin–orbit terms. In r²SCAN those are a mean of 0.36 eV (6%) off, and the differences between elements 0.51 eV (25%), of which 94% have the right sign. The three thresholds meet the marks that were set beforehand, and those differences miss theirs, of 20%. Neither check has a surface of this sort, so it's unchecked."], "members": [{"member": "F from atom 99, with 3 bonds to Hf", "note": "After a weaker kick it comes back while moving fast sideways, and might then bounce off.", "r²SCAN": 16.3}, {"member": "HfF from atom 85, with 7 bonds to F and O", "note": "HfF₄ leaves. Its own record lists doubts.", "r²SCAN": 7.43}]}, {"quantity": "the frozen removal energy, in eV", "methods_and_checks": ["In VASP, on few k-points. The energy to take the kicked atoms far away with every atom frozen, theirs and the slab's, as single points on the r²SCAN structure. The slab and the free atoms are each neutral, and each the lowest that a few starting spins led to. The other methods start from r²SCAN's electronic states, and only rVV10 has long-range dispersion. Nothing relaxes, so it's more than a desorption energy. It can't be measured."], "members": [{"member": "F from atom 99, with 3 bonds to Hf", "r²SCAN": 7.38, "r²SCAN+rVV10": 7.5, "PBEsol": 7.5, "RPBE": 6.57, "HSE06": 7.05}, {"member": "HfF from atom 85, with 7 bonds to F and O", "note": "Its own record lists doubts.", "r²SCAN": 21.37, "r²SCAN+rVV10": 21.76, "PBEsol": 20.55, "RPBE": 18.4, "HSE06": 21.7}], "agreement": {"margin": 0.1, "all methods": {"on_each_member's_sign": {"agree": 2, "disagree": 0}, "on_each_pair's_order": {"agree": 1, "disagree": 0}}, "r²SCAN+rVV10 against r²SCAN": {"on_each_member's_sign": {"agree": 2, "disagree": 0}, "on_each_pair's_order": {"agree": 1, "disagree": 0}, "mean_difference": 0.255, "mean_absolute_difference_as_percent_of_the_mean_size": 1.8, "mean_absolute_difference_in_changes_between_members_as_percent_of_their_mean_size": 1.9}, "PBEsol against r²SCAN": {"on_each_member's_sign": {"agree": 2, "disagree": 0}, "on_each_pair's_order": {"agree": 1, "disagree": 0}, "mean_difference": -0.35, "mean_absolute_difference_as_percent_of_the_mean_size": 3.3, "mean_absolute_difference_in_changes_between_members_as_percent_of_their_mean_size": 6.7}, "RPBE against r²SCAN": {"on_each_member's_sign": {"agree": 2, "disagree": 0}, "on_each_pair's_order": {"agree": 1, "disagree": 0}, "mean_difference": -1.89, "mean_absolute_difference_as_percent_of_the_mean_size": 13.1, "mean_absolute_difference_in_changes_between_members_as_percent_of_their_mean_size": 15.4}, "HSE06 against r²SCAN": {"on_each_member's_sign": {"agree": 2, "disagree": 0}, "on_each_pair's_order": {"agree": 1, "disagree": 0}, "mean_difference": 0.0, "mean_absolute_difference_as_percent_of_the_mean_size": 2.3, "mean_absolute_difference_in_changes_between_members_as_percent_of_their_mean_size": 4.7}}}]}